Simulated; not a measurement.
{"formula": "BaGeV2O8", "space_group": "C2/m", "property": "refractive index and optical absorption", "method": {"name": "r²SCAN by independent particles, moved to HSE06's gap, without excitons, local fields, phonons or spin–orbit coupling", "program": "dft", "known_error": "In our tests on 54 crystals with direct gaps over 1.2 eV, it missed the refractive index measured below the gap by 3% on average, while Abbe numbers were about a quarter too high, and absorption near the edge was often only half the measured."}, "notes": ["The onsets share the error of HSE06's gap. In our tests on 35 oxides of early transition metals to which it gave over 4 eV, HSE06's gap was always wider than the measured one, mostly an edge of absorption, by 1.0 eV on average.", "Coordinates of k are in the reciprocal axes of the conventional cell.", "The remaining notes are on the crystal's structure and ground state.", "In our tests on thirteen oxides of pentavalent V, the gap in r²SCAN was from 13% narrower than the measured one to 30% wider, and more often wider."], "structure": {"cell": {"a": 8.5, "b": 5.482, "c": 7.571, "beta": 94.2}, "sites": [["Ba", "2a", 0, 0, 0], ["Ge", "2c", 0, 0, 0.5], ["V", "4i", 0.3715, 0, 0.7001], ["O", "4i", 0.2184, 0, 0.5456], ["O", "4i", 0.3163, 0, 0.9055], ["O", "8j", 0.0156, 0.2366, 0.3216]], "relaxed_in": "r²SCAN", "starting_structure": "a calculated one, made by putting other elements into a structure from the Materials Project or the Crystallography Open Database and relaxing it with the learned potential PET-OMat"}, "values": {"refractive_index_at_long_wavelengths": 1.93, "electronic_permittivity": 3.74, "refractive_index_at_589_nm": 1.98, "refractive_index_at_589_nm_by_polarisation": {"at 5° from a": 1.95, "along b": 1.97, "nearly perpendicular to the ab plane": 2.03}, "birefringence_at_long_wavelengths": 0.079, "birefringence_at_589_nm": 0.083, "abbe_number": 28, "onset_of_direct_absorption_at_1_per_μm_eV": 5.0, "onset_above_band_gap_eV": 0.33, "onset_of_direct_absorption_at_10_per_μm_eV": 5.09, "direct_absorption_at_589_nm_per_μm": 0, "efficiency_of_an_ideal_solar_cell_0.5_μm_thick_by_direct_absorption_percent": 0.0}, "ground_state": {"method": "r²SCAN", "program": "dft", "energy_above_hull_meV_per_atom": 0, "magnetic_order": "none"}, "notes_on_the_results": {"notes": ["Every transition is moved up by 1.22 eV, which makes the least direct gap 5.00 eV, as in HSE06. The band gap in HSE06 is 4.67 eV, and without phonons nothing is absorbed between the two.", "The transition across r²SCAN's least direct gap, at a point near k = (0.07, 0, −0.29), is weak: its Kane energy 2|p|²/m is 0.43 eV, as a mean over polarisations. The first transition at that point whose mean Kane energy is 1 eV or more lies 2.50 eV higher. But absorption is strong just above that gap, so the transition across the least direct gap doesn't describe the edge.", "Some polarisation reaches 1 per μm at 5.00 eV, and at 5.13 eV all of them do, a spread of 0.13 eV. The first polarisation lies along b and the last at 37° from c, 90° apart.", "Up to 12 eV, the mean ε₂, smoothed, has peaks of 4.2 at 5.8 eV, 5.3 at 7.4 eV and 4.4 at 9.4 eV."]}, "run_times": {"this_property": ["HSE06 single point with band energies (12 atoms, 36 k-points, bands at 7 k-points): 20 s on 16 vCPUs (AMD EPYC).", "r²SCAN single point with independent-particle optics, 2 runs (12 atoms, 96 k-points): 23 s (1 k-point for the optics, 37 empty bands) and 3.0 min (53 empty bands) on 4 vCPUs (AMD EPYC).", "Together these used 19 vCPU-minutes."]}}